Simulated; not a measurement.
{"guest": "Sc", "face": "TiN(100)", "about": "Sc in place of N, from the face inwards. That bears on whether it gathers at the face of a growing film of TiN, or is buried in it.", "method": "Plane-wave PAW DFT in VASP 6.6.1, with its usual datasets at 450 eV. rev-vdW-DF2 made the structures, from the proposals of the learned potential PET-MAD. RPBE, BEEF-vdW and r²SCAN+rVV10 are single points on those, with all lengths scaled to each one's own lattice. The face is an ideal one, in a small cell with no other defect, and energies are electronic unless they say otherwise. The slab is Ti48N48, 10.6 Å thick with its lowest 32 atoms held, in a cell of 0.72 nm² by 24.1 Å. Its k-mesh is 3×3 for structures and 4×4 shifted for energies, which are extrapolated from a Gaussian smearing of 0.2 eV, and have a dipole correction. The slab's runs have no spin, and each state was tested for a magnet from one start in rev-vdW-DF2. Against rev-vdW-DF2's, lengths are +1.1% in RPBE, +0.6% in BEEF-vdW, +0.0% in r²SCAN+rVV10. The guest is counted from solid Sc, and the atom that it replaces from NH3 less 3/2 H2, in the gas, which needn't be in equilibrium with this compound.", "search": "One N atom was replaced in each of 3 of its planes. At each site, PET-MAD relaxed 32 starts up to 1.5 Å off the site, and DFT the lowest one or two that stayed within 2.4 Å of it and left the other atoms on theirs. Any structure in which whole planes of the film had slid was set aside, even if lower, since these values are for the unfaulted film. The guest may be lower between the atoms, on top of the face, or where a neighbour has filled the site, none of which is sought here, and nor is any barrier.", "known_errors": ["Our check against measurements, mostly quoted ones, had only lone atoms in pure metals, with no halogen and only two on a lattice site. It added the interstitials' zero-point energies. For the deepest H's energy against the enthalpy of solution in the bulk, in 14 cases (H), rev-vdW-DF2 was off by a mean 0.11 eV (24% of their mean size), and by 21% in the changes between them, which met our mark. The first figure is 42% in RPBE, 52% in BEEF-vdW and 23% in r²SCAN+rVV10. For the face's state against the deepest, beside the enthalpy of segregation, in 15 cases (C, S, Si and H), rev-vdW-DF2 was off by a mean 0.29 eV (23% of their mean size), and by 56% in the changes between them, which missed our mark. The first figure is 25% in RPBE, 25% in BEEF-vdW and 30% in r²SCAN+rVV10. Those on a lattice site were off by 0.70 eV (50%) and 0.75 eV (79%), against measurements that we had marked beforehand as weak.", "In random samples, the differences between a case's states and tops moved by a mean 0.01 eV (1% of their mean size) and at most 0.10 eV, in 174 cases, with two more k-points each way in rev-vdW-DF2. Lone atoms' formation energies then moved by a mean 0.01 eV (1% of their mean size) and at most 0.14 eV, in 171 cases. The Bader charges' grid wasn't tested.", "Our DFT code, a second code with its own datasets, differed on the energies between states and tops by a mean 0.02 eV (1% of their mean size) and at most 0.14 eV, in 122 cases, and in r²SCAN+rVV10 by a mean 0.02 eV (1% of their mean size) and at most 0.15 eV, in 122 cases. It didn't repeat the formation energies.", "On lattice sites, a larger slab moved those differences in rev-vdW-DF2 by a mean 0.11 eV (13% of their mean size) and at most 0.53 eV, in 18 cases, and the formation energies by a mean 0.09 eV (5% of their mean size) and at most 0.59 eV, in 20 cases.", "Between the atoms, a larger slab moved those differences in rev-vdW-DF2 by a mean 0.08 eV (4% of their mean size) and at most 0.37 eV, in 9 cases, and the formation energies by a mean 0.05 eV (4% of their mean size) and at most 0.20 eV, in 9 cases.", "With three times the starts, on the same potential, 1 of 119 states and 1 of 15 tops were new or over 0.05 eV lower."], "sites": [{"site_under_the_outermost_atoms_Å": 0.0, "the_guest_lies": "beside or over the vacancy, rather than in it", "formation_energy_eV": {"rev-vdW-DF2": 4.03, "RPBE": 3.57, "BEEF-vdW": 3.81, "r²SCAN+rVV10": 4.44, "range": "0.87 eV, 22% of their mean size", "signs": "agree"}, "energy_over_that_at_4.3_Å_eV": {"rev-vdW-DF2": -5.8, "RPBE": -5.72, "BEEF-vdW": -5.72, "r²SCAN+rVV10": -6.16, "range": "0.44 eV, 8% of their mean size", "signs": "agree"}, "in_rev-vdW-DF2": {"move_off_the_site_Å": 1.82, "height_over_the_clean_face's_outermost_atoms_Å": 1.82, "nearest_neighbours_Å": {"Ti": [2.96, 2.96, 2.96, 2.97], "N": [3.51, 3.51, 3.51, 3.51]}, "bader_charge_e": 0.3, "largest_move_of_a_film_atom_Å": 0.14, "it_and_its_neighbours_Å": "Sc 0.00 0.00 1.82; Ti 2.24 0.00 -0.12; Ti 0.00 2.24 -0.12; Ti 0.00 -2.24 -0.12; Ti -2.25 0.00 -0.12; N 2.12 -2.12 0.00; N 2.12 2.12 0.00; N -2.12 -2.12 0.00; N -2.12 2.12 0.00"}}, {"site_under_the_outermost_atoms_Å": 2.1, "the_guest_lies": "beside or over the vacancy, rather than in it", "formation_energy_eV": {"rev-vdW-DF2": 10.19, "RPBE": 9.72, "BEEF-vdW": 9.92, "r²SCAN+rVV10": 10.89, "range": "1.17 eV, 11% of their mean size", "signs": "agree"}, "energy_over_that_at_4.3_Å_eV": {"signs": "agree"}, "in_rev-vdW-DF2": {"move_off_the_site_Å": 0.9, "height_over_the_clean_face's_outermost_atoms_Å": -2.58, "nearest_neighbours_Å": {"Ti": [2.15, 2.15, 2.23, 2.71, 2.72, 2.76, 2.82], "N": [2.26, 2.29, 2.29]}, "bader_charge_e": 0.53, "largest_move_of_a_film_atom_Å": 0.47, "it_and_its_neighbours_Å": "Sc 0.00 0.00 -2.58; Ti 0.66 -1.94 -1.95; Ti -1.95 0.67 -1.95; Ti 0.68 0.69 -4.60; N -1.56 -1.55 -2.07; N 0.54 -1.52 -4.19; N -1.53 0.55 -4.19; Ti 2.63 0.51 -2.13; Ti 0.50 2.63 -2.13; Ti 0.50 0.51 0.09; Ti -1.61 -1.61 -4.24"}}, {"site_under_the_outermost_atoms_Å": 4.3, "the_guest_lies": "beside or over the vacancy, rather than in it", "formation_energy_eV": {"rev-vdW-DF2": 9.83, "RPBE": 9.29, "BEEF-vdW": 9.53, "r²SCAN+rVV10": 10.6, "range": "1.31 eV, 13% of their mean size", "signs": "agree"}, "in_rev-vdW-DF2": {"move_off_the_site_Å": 1.02, "height_over_the_clean_face's_outermost_atoms_Å": -3.52, "nearest_neighbours_Å": {"Ti": [2.12, 2.25, 2.25, 2.75, 2.8, 2.8, 2.98], "N": [2.21, 2.21, 2.31]}, "bader_charge_e": 0.61, "largest_move_of_a_film_atom_Å": 0.64, "it_and_its_neighbours_Å": "Sc 0.00 0.00 -3.52; Ti 0.62 0.63 -1.59; N 0.50 -1.55 -2.03; N -1.56 0.51 -2.03; Ti 0.59 -1.95 -4.46; Ti -1.96 0.60 -4.46; N -1.56 -1.55 -4.24; Ti -1.65 -1.65 -2.07; Ti 2.67 0.50 -4.20; Ti 0.49 2.67 -4.20; Ti 0.48 0.49 -6.42"}}], "doubts": ["Some of these results are doubtful; see the notes after them."], "notes_on_the_results": {"doubts": ["The state at 0.0 Å is 0.11 eV lower with spin in rev-vdW-DF2, with a moment of 2.4 μB. Every method's energy includes that gain, and the structure wasn't relaxed with it.", "The state at 0.0 Å isn't the lowest that was found. A structure with the guest over 2.4 Å from the site lies 0.72 eV lower, in rev-vdW-DF2 on the structures' mesh, and such structures weren't sought for themselves.", "The state at 2.1 Å may be a magnet, as its test with spin gave no usable energy.", "The state at 2.1 Å isn't the lowest that was found. A structure with one of the film's atoms moved by over 1.5 Å lies 5.71 eV lower, in rev-vdW-DF2 on the structures' mesh, and such structures weren't sought for themselves."]}, "run_times": ["rev-vdW-DF2 single points on a crystal at several volumes in VASP, 2 runs (2 atoms): 442 to 486 s each on 16 vCPUs (AMD EPYC).", "RPBE single points on a crystal at several volumes in VASP, 2 runs (2 atoms): 38 to 56 s each on 16 vCPUs (AMD EPYC).", "BEEF-vdW single points on a crystal at several volumes in VASP, 2 runs (2 atoms): 399 to 589 s each on 16 vCPUs (AMD EPYC).", "r²SCAN+rVV10 single points on a crystal at several volumes in VASP, 2 runs (2 atoms): 128 to 231 s each on 16 vCPUs (AMD EPYC).", "a search with the learned potential PET-MAD, 4 runs (96 atoms): 50 to 113 s each on 16 vCPUs (AMD EPYC).", "rev-vdW-DF2 relaxation of a slab in VASP, with the learned potential PET-MAD choosing the steps, 9 runs (96 atoms): 2,217 to 6,924 s each on 16 vCPUs (AMD EPYC, Intel Xeon).", "rev-vdW-DF2 single point on a slab in VASP, with Bader's charges by critic2, 6 runs (96 atoms): 1,274 to 6,928 s each on 16 vCPUs (AMD EPYC).", "RPBE, BEEF-vdW and r²SCAN+rVV10 single points on a slab in VASP, 4 runs (96 atoms): 6,830 to 9,846 s each on 16 vCPUs (AMD EPYC, Intel Xeon).", "rev-vdW-DF2 test for spin in VASP, 4 runs (96 atoms): 16,120 to 28,409 s each on 16 vCPUs (AMD EPYC).", "rev-vdW-DF2 relaxation of a molecule, and its single points in four functionals, in VASP, 2 runs (2 to 4 atoms): 132 to 197 s each on 16 vCPUs (AMD EPYC, Intel Xeon)."]}